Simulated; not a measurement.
{"material": "amorphous SiO₂/largely crystalline HfO₂ with an oxide layer of 50% Ga and 50% Sc, at 3.6×10¹⁴ cations/cm²", "family": "thinner and thicker dipole layers between amorphous silica and largely crystalline hafnia", "design": {"dopant": "Sc", "codopant": "Ga", "share": 50, "cations": 4}, "added_cations_1e14_per_cm2": {"Ga": 1.81, "Sc": 1.81}, "method": "Learned potentials made this structure. NEP89 quenched the two films, and PET-MAD relaxed them, and then, with every mass set to 25 u, melted the middle of the stack at 5000 K, held it at 3200 K for 4.5 ps, cooled it to 1400 K in 9 ps and then to 100 K, and relaxed it. r²SCAN at 500 eV (PAW, Γ point, dipole correction) then relaxed it for up to 12 steps, towards 0.12 eV/Å. Atoms tagged 0 stayed where the potentials put them, and those tagged 2 moved as one body. The undoped stacks' and crystalline oxides' values were calculated beforehand in the DFT code, with the same PAW files. A threshold shift is the vacuum step of a blank, which is the same stack with a layer of HfO₂, less this stack's. The blank's layer has as many cations as this one. What HSE06 adds to the blank is taken from a blank with eight. No cell was tested for whether bonds still join the silica to the hafnia.", "check_against_measurements": "At this dose the method failed its check. With La, Al and Y, mean shifts from the blank were 0.165 V off, where predicting no shift gives 0.166, though the three came out in the measured order. From the stack with no layer, which wasn't the check's zero, they were 0.05 V off. The measured values were interpolated or scaled from other doses, and the other elements and quantities are unchecked at this one. No measured shift was compared for Ga. Measured with Sc alone, in other stacks: −0.05 V for a whole film of its oxide, with fixed charge taken out (Adachi et al., ECS Transactions 11(4), 157, 2007).", "limits": "There is no silicon channel, gate metal or fixed charge, and the layer was put at the interface by hand. The potentials have no explicit long-range electrostatics. PET-MAD's energies favour large dipoles more than r²SCAN's do, so it probably exaggerates differences between layers. The slab's free faces can set its gap. The melt's height is fixed by an assumed volume for each oxide, which the added thickness mostly repeats.", "note": "This is one small glass. Its step scatters from glass to glass by 0.6 to 1.2 V, depending on the layer, so only the mean of many is a prediction. A state's shares are as the DFT code divides it among the atoms, and another division would give other shares.", "zero_of_the_shifts": "The blank only adds HfO₂ to HfO₂, which should shift nothing, yet its vacuum step lies 0.21 ± 0.05 V from that of the stack with no layer, for an unknown cause. So the zero of these shifts is unsure by about that much, and those from the blank were mostly more negative than the measured ones. This layer's mean shift is negative from the blank and positive from the stack with no layer, so the calculation doesn't show which way it moves a threshold.", "threshold_shift_of_all_cells_V": {"mean": -0.055, "standard_error": 0.077, "cells": 127, "mean_from_the_stack_with_no_layer": 0.153}, "r2SCAN": {"vacuum_step_hafnia_less_silica_eV": -0.622, "slab_gap_eV": 4.416, "highest_filled_state_shares": {"Si": 0.0, "O": 0.95, "Hf": 0.04, "Ga": 0.0, "Sc": 0.0}, "lowest_empty_state_shares": {"Si": 0.02, "O": 0.35, "Hf": 0.2, "Ga": 0.04, "Sc": 0.4}, "threshold_shift_V": -0.066, "largest_force_left_eV_per_angstrom": 0.088, "dopants": {"Ga": {"effective_coordination_number": 3.62, "oxygen_bond_angstrom": 1.833, "share_of_its_oxygens_on_Si": 0.62, "share_of_its_oxygens_on_Hf": 0.38}, "Sc": {"effective_coordination_number": 4.95, "oxygen_bond_angstrom": 2.091, "share_of_its_oxygens_on_Si": 0.3, "share_of_its_oxygens_on_Hf": 0.9}}, "Si_O_Si_bridges": 44, "oxygens_on_one_Si": 8, "O_O_bonds": 0}, "structure_from_the_learned_potentials": {"cell_angstrom": [10.5, 10.5, 28.0], "elements": "Si O O O O O O O O O Si O Si O O Si Si Si O O O O Si O O O O O Si O O Si O O O Si Si O O O O O O O O Si O Si O O Si Si Si O Si Si Si Si O O Si O O Si O O O Si O O Si O O O Hf Hf Hf O O Hf Hf O O O O Hf O O O Hf O O Hf O O O Hf O O Hf Hf Hf O Hf O O O O Hf O Hf O O O Hf Hf O O O O Hf O Hf O Hf O O O O Hf O O O O O O O Hf O O O O Hf Hf O Ga O O Sc Sc Ga O O O", "tags": "1011111110001011000010010010010011111100010010001011111110001100110001112112111111112222111212121212212112212222211121222121221212221121112112221111111111", "positions_angstrom": [[6.731, 4.326, 11.618], [1.604, 3.578, 8.814], [9.116, 1.557, 9.831], [1.894, 2.841, 11.163], [7.664, 5.56, 12.131], [8.149, 9.717, 10.044], [7.601, 0.262, 12.485], [6.022, 4.624, 10.204], [5.689, 9.687, 10.871], [5.848, 6.997, 9.177], [1.526, 3.075, 7.281], [8.261, 9.441, 5.55], [9.173, 2.632, 11.003], [1.726, 1.472, 7.216], [9.951, 6.813, 12.01], [0.899, 6.911, 11.307], [8.939, 3.014, 6.196], [4.393, 4.19, 7.223], [9.164, 0.213, 7.673], [5.529, 4.785, 6.165], [3.744, 0.933, 10.695], [5.599, 0.946, 6.378], [9.341, 0.075, 6.055], [7.536, 2.643, 14.486], [7.541, 5.536, 7.734], [2.897, 3.779, 6.617], [3.086, 5.279, 13.627], [0.413, 10.182, 5.793], [8.28, 0.438, 8.993], [2.049, 7.24, 12.42], [4.138, 5.215, 8.456], [7.196, 8.347, 6.182], [10.022, 3.878, 10.455], [7.593, 8.16, 12.012], [1.276, 0.287, 10.233], [0.649, 1.708, 13.539], [1.656, 9.31, 9.635], [5.661, 4.091, 12.773], [1.435, 9.415, 8.033], [3.192, 10.084, 6.145], [8.231, 4.339, 5.493], [9.898, 2.175, 12.42], [5.116, 2.912, 7.919], [6.744, 0.899, 8.708], [8.411, 6.751, 9.903], [7.1, 5.345, 6.175], [7.702, 2.66, 7.22], [7.386, 6.855, 8.678], [3.172, 8.968, 10.149], [7.171, 6.848, 5.494], [1.126, 3.976, 10.277], [4.955, 5.754, 9.745], [2.215, 1.232, 11.18], [7.678, 3.036, 11.41], [4.379, 10.063, 10.01], [8.411, 6.856, 11.522], [7.24, 9.633, 11.409], [1.708, 10.411, 6.777], [7.702, 8.119, 7.712], [9.097, 1.572, 5.404], [3.487, 6.431, 12.542], [4.444, 7.471, 13.339], [4.488, 10.1, 8.374], [6.295, 1.896, 7.517], [0.774, 8.088, 10.202], [1.772, 0.856, 12.708], [5.653, 8.899, 6.2], [4.717, 10.113, 6.765], [10.487, 3.394, 6.707], [1.42, 5.514, 10.644], [5.183, 7.557, 14.8], [4.085, 6.108, 11.069], [4.651, 5.91, 22.595], [1.034, 5.961, 18.804], [6.19, 4.029, 14.673], [6.09, 9.413, 21.069], [10.272, 2.317, 17.369], [4.543, 2.968, 15.166], [8.793, 5.817, 18.673], [7.759, 0.605, 18.504], [2.469, 7.689, 18.502], [9.294, 7.665, 16.995], [6.305, 2.365, 18.87], [3.611, 6.005, 18.542], [2.209, 5.912, 22.544], [0.839, 2.412, 21.064], [9.901, 9.412, 22.595], [4.975, 0.663, 20.778], [3.084, 4.968, 16.301], [5.154, 2.196, 17.104], [8.926, 9.377, 18.822], [10.224, 7.662, 20.781], [5.284, 9.44, 17.033], [4.976, 7.661, 20.782], [4.033, 7.55, 16.04], [10.225, 4.163, 20.779], [10.346, 9.407, 17.349], [2.209, 2.412, 22.537], [1.446, 7.966, 16.794], [8.755, 4.16, 22.172], [6.092, 2.412, 21.074], [7.633, 4.126, 18.453], [9.901, 5.911, 22.595], [7.822, 7.611, 18.513], [3.944, 0.583, 16.844], [4.975, 4.161, 20.781], [2.251, 0.66, 20.582], [0.429, 5.977, 15.284], [0.84, 5.913, 21.069], [2.209, 9.416, 22.542], [3.503, 4.159, 22.17], [7.46, 2.414, 22.551], [7.503, 4.157, 20.588], [1.13, 0.655, 17.009], [2.393, 4.297, 18.39], [10.188, 5.7, 17.095], [7.503, 0.667, 20.588], [1.118, 2.341, 18.96], [7.502, 7.662, 20.587], [4.65, 9.411, 22.593], [3.503, 0.66, 22.167], [1.404, 2.854, 14.373], [6.089, 5.91, 21.071], [8.861, 2.394, 18.795], [3.504, 7.66, 22.171], [7.46, 9.415, 22.542], [6.371, 9.516, 18.894], [2.253, 4.163, 20.583], [1.131, 9.41, 18.95], [8.754, 7.661, 22.171], [9.903, 2.41, 22.592], [10.224, 0.661, 20.777], [6.318, 7.628, 17.234], [8.973, 4.036, 16.85], [4.65, 2.409, 22.596], [3.686, 9.252, 18.438], [3.577, 2.62, 18.287], [2.538, 0.654, 18.38], [7.46, 5.913, 22.544], [10.082, 0.881, 14.447], [6.317, 5.767, 18.945], [2.252, 7.661, 20.587], [0.84, 9.412, 21.067], [8.755, 0.661, 22.172], [5.908, 6.08, 15.037], [2.877, 3.813, 14.83], [0.937, 3.981, 17.087], [6.168, 4.088, 16.872], [2.16, 6.658, 15.271], [5.162, 5.964, 17.216], [8.434, 1.304, 13.697], [9.156, 0.568, 16.991], [6.469, 0.649, 16.887], [5.831, 8.994, 15.057]]}, "structure_after_r2SCAN": {"cell_angstrom": [10.5, 10.5, 28.0], "elements": "Si O O O O O O O O O Si O Si O O Si Si Si O O O O Si O O O O O Si O O Si O O O Si Si O O O O O O O O Si O Si O O Si Si Si O Si Si Si Si O O Si O O Si O O O Si O O Si O O O Hf Hf Hf O O Hf Hf O O O O Hf O O O Hf O O Hf O O O Hf O O Hf Hf Hf O Hf O O O O Hf O Hf O O O Hf Hf O O O O Hf O Hf O Hf O O O O Hf O O O O O O O Hf O O O O Hf Hf O Ga O O Sc Sc Ga O O O", "tags": "1011111110001011000010010010010011111100010010001011111110001100110001112112111111112222111212121212212112212222211121222121221212221121112112221111111111", "positions_angstrom": [[6.714, 4.26, 11.592], [1.604, 3.578, 8.814], [9.136, 1.557, 9.783], [1.89, 2.777, 11.154], [7.661, 5.479, 12.109], [8.15, 9.701, 10.026], [7.532, 0.15, 12.466], [6.042, 4.614, 10.172], [5.672, 9.596, 10.827], [5.848, 6.997, 9.177], [1.526, 3.075, 7.281], [8.261, 9.441, 5.55], [9.158, 2.586, 10.993], [1.726, 1.472, 7.216], [9.938, 6.77, 12.013], [0.882, 6.866, 11.307], [8.939, 3.014, 6.196], [4.393, 4.19, 7.223], [9.164, 0.213, 7.673], [5.529, 4.785, 6.165], [3.735, 0.868, 10.714], [5.599, 0.946, 6.378], [9.341, 0.075, 6.055], [7.445, 2.44, 14.431], [7.541, 5.536, 7.734], [2.897, 3.779, 6.617], [3.004, 5.113, 13.517], [0.413, 10.182, 5.793], [8.28, 0.438, 8.993], [2.025, 7.157, 12.443], [4.138, 5.215, 8.456], [7.196, 8.347, 6.182], [10.026, 3.841, 10.505], [7.57, 8.078, 11.965], [1.265, 0.246, 10.215], [0.579, 1.586, 13.484], [1.643, 9.27, 9.629], [5.615, 3.983, 12.707], [1.435, 9.415, 8.033], [3.192, 10.084, 6.145], [8.231, 4.339, 5.493], [9.847, 2.017, 12.372], [5.116, 2.912, 7.919], [6.744, 0.899, 8.708], [8.425, 6.708, 9.885], [7.1, 5.345, 6.175], [7.702, 2.66, 7.22], [7.386, 6.855, 8.678], [3.159, 8.916, 10.122], [7.171, 6.848, 5.494], [1.124, 3.931, 10.29], [4.966, 5.737, 9.73], [2.202, 1.169, 11.181], [7.656, 2.971, 11.37], [4.363, 10.012, 10.003], [8.4, 6.778, 11.508], [7.214, 9.544, 11.365], [1.708, 10.411, 6.777], [7.702, 8.119, 7.712], [9.097, 1.572, 5.404], [3.45, 6.292, 12.485], [4.506, 7.251, 13.22], [4.488, 10.1, 8.374], [6.295, 1.896, 7.517], [0.767, 8.045, 10.204], [1.726, 0.74, 12.685], [5.653, 8.899, 6.2], [4.717, 10.113, 6.765], [10.487, 3.394, 6.707], [1.403, 5.473, 10.646], [5.093, 7.273, 14.738], [4.01, 6.028, 10.992], [4.347, 5.531, 22.464], [0.754, 5.605, 18.653], [6.06, 3.758, 14.621], [5.786, 9.034, 20.938], [10.011, 1.937, 17.209], [4.391, 2.661, 14.994], [8.54, 5.436, 18.548], [7.477, 0.253, 18.369], [2.179, 7.342, 18.399], [9.029, 7.278, 16.863], [6.016, 2.005, 18.746], [3.335, 5.672, 18.454], [1.906, 5.533, 22.413], [0.536, 2.033, 20.932], [9.598, 9.032, 22.464], [4.671, 0.284, 20.646], [2.901, 4.691, 16.208], [4.869, 1.861, 16.979], [8.632, 9.007, 18.68], [9.92, 7.283, 20.65], [5.015, 9.116, 16.944], [4.672, 7.282, 20.651], [3.835, 7.268, 15.858], [9.922, 3.784, 20.648], [10.057, 9.032, 17.219], [1.906, 2.033, 22.406], [1.204, 7.643, 16.657], [8.452, 3.781, 22.041], [5.789, 2.033, 20.942], [7.373, 3.758, 18.335], [9.598, 5.532, 22.464], [7.566, 7.223, 18.398], [3.668, 0.242, 16.734], [4.671, 3.781, 20.65], [1.947, 0.28, 20.45], [0.23, 5.645, 15.156], [0.537, 5.534, 20.938], [1.906, 9.036, 22.411], [3.199, 3.78, 22.038], [7.156, 2.035, 22.42], [7.199, 3.778, 20.457], [0.867, 0.26, 16.874], [2.124, 3.96, 18.268], [9.929, 5.317, 16.944], [7.199, 0.288, 20.457], [0.821, 1.94, 18.818], [7.198, 7.282, 20.456], [4.346, 9.032, 22.462], [3.2, 0.281, 22.036], [1.293, 2.784, 14.242], [5.786, 5.531, 20.94], [8.59, 2.024, 18.632], [3.2, 7.281, 22.039], [7.156, 9.036, 22.411], [6.071, 9.193, 18.771], [1.949, 3.784, 20.452], [0.828, 9.029, 18.825], [8.451, 7.282, 22.04], [9.6, 2.031, 22.461], [9.92, 0.282, 20.646], [6.022, 7.277, 17.185], [8.708, 3.681, 16.702], [4.347, 2.03, 22.464], [3.393, 8.896, 18.32], [3.286, 2.281, 18.153], [2.249, 0.296, 18.256], [7.156, 5.534, 22.413], [10.03, 0.798, 14.45], [6.05, 5.384, 18.825], [1.949, 7.282, 20.456], [0.536, 9.033, 20.936], [8.452, 0.282, 22.04], [5.772, 5.785, 15.001], [2.807, 3.626, 14.691], [0.692, 3.61, 16.952], [5.908, 3.745, 16.775], [1.925, 6.413, 15.144], [4.881, 5.619, 17.123], [8.38, 1.137, 13.678], [8.875, 0.188, 16.837], [6.19, 0.34, 16.762], [5.75, 8.692, 15.042]]}, "run_times": ["melt and quench of 2 cells with the learned potential PET-MAD, 64 runs (154 atoms): 1,962 to 5,348 s each on 4 vCPUs (AMD EPYC, Intel Xeon).", "r²SCAN relaxation, 128 runs (154 atoms): 89 to 797 s each on 16 vCPUs (AMD EPYC, Intel Xeon).", "HSE06 single point, 4 runs (154 atoms): 390 to 873 s each on 16 vCPUs (AMD EPYC, Intel Xeon)."]}